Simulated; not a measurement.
{"formula": "Tl3U2NpSe6", "space_group": "C2/m", "property": "magnetic ordering temperature, exchange couplings and magnons", "method": {"name": "r²SCAN linear response, with a classical Monte Carlo", "program": "The DFT code and UppASD 6.0.2", "known_error": "Our tests had too few crystals with such spins to give its error."}, "notes": ["These values belong to the calculated collinear order, which may well not be the real one, and another order would have others.", "Because of the f moments of Np and U, none of the figures below is given as a value.", "The spins are turned slightly, with all the electrons free to relax, and the energy is mapped on E = −Σ J e·e over pairs of unit vectors, so a positive J favours parallel spins.", "The response is on a k-mesh of 60 points, with 252 empty bands and a smearing of 0.05 eV.", "The Curie–Weiss temperature is much rougher than an ordering temperature, and can have the wrong sign where couplings compete.", "The remaining notes are on the crystal's structure and ground state.", "A partly filled 5f shell has several states in r²SCAN, and a calculation can end in one that is up to 0.1 eV per atom above the lowest, with another gap and another ranking of the magnetic orders.", "The ground state's moments on uranium and neptunium are the spins alone, without the orbital moments that spin–orbit coupling brings. The real moments on uranium and neptunium, and their order, may be quite different, or they may vanish.", "r²SCAN puts the filled 5f levels of uranium and neptunium too high and the empty ones too low, so the real gap may be much wider than r²SCAN's.", "The ground state's two gaps alone don't show whether spin–orbit coupling has inverted the bands.", "With spin–orbit coupling a gap in r²SCAN+rVV10 is usually too narrow, unless the bands are inverted, so it needn't be nearer the real one than the gap without.", "r²SCAN+rVV10 can choose the wrong magnetic order, or give one to a crystal that really has none."], "caution": "Some of these results are doubtful; see the notes after them.", "values": {"curie_temperature_K": null}, "structure": {"cell": {"a": 7.342, "b": 12.738, "c": 8.088, "beta": 107.65}, "sites": [["Tl", "2a", 0, 0, 0], ["Tl", "4g", 0, 0.3337, 0], ["U", "4h", 0, 0.1667, 0.5], ["Np", "2d", 0, 0.5, 0.5], ["Se", "4i", 0.2362, 0, 0.7118], ["Se", "8j", 0.2374, 0.3331, 0.7114]], "relaxed_in": "r²SCAN+rVV10", "starting_structure": "a calculated one from the Alexandria database"}, "ground_state": {"method": "r²SCAN+rVV10", "program": "dft", "energy_above_hull_meV_per_atom": 5, "magnetic_order": "ferromagnetic", "kind_of_order_is_decided_in_this_method": false}, "notes_on_the_results": {"notes": ["In this calculation it is an insulator, with a gap of 0.41 eV. That is judged on a k-mesh, between whose points so narrow a gap may close. Its spins are U 2.97 and Np 4.06 μB, with what they induce around them. Spin–orbit coupling is left out, and the functional describes the f moments of Np and U badly, so what follows may be far from the truth.", "The chief couplings in meV, each with the first atom's number of such neighbours: U–U +8.5 (3 at 4.24 Å), −0.25 (6 at 7.35 Å), −0.11 (4 at 8.09 Å); U–Np +6.4 (2 at 4.24 Å), +4.7 (1 at 4.24 Å).", "All of one atom's couplings add up to: U +41.8, Np +35.0 meV. The model fades them out between 7 and 14 Å, and each sum is of the faded ones, though the chief couplings are given whole.", "Cooled in UppASD, the model ends in another collinear order, 0.63 meV per spin below this order. That gain is 3.1% of the cooled state's energy. In that state the U–U pairs at 8.09 Å that are parallel in this order have a mean cosine of −1.00, and the U–U pairs at 9.13 Å that are parallel in this order have a mean cosine of −1.00.", "In a classical Monte Carlo (UppASD) the cooled state orders at 93 K, against 158 K in mean field. That state isn't the collinear order that was calculated. In one direction its order has next to no stiffness, since its layers or chains are hardly coupled or since couplings cancel, and a lone layer or chain of such spins never quite orders. So the Monte Carlo's figure is only an estimate: the temperature at which the order spreads across the finite sample that was simulated, or across one of its layers. Whether and where the real crystal orders would depend on its anisotropy and on quantum fluctuations, which are left out. The Curie–Weiss temperature is +144 K for these classical spins.", "With the same couplings, quantum spins that all had one S would have mean-field and Curie–Weiss temperatures (S + 1)/S times as large as these classical ones. But the model's moments differ in size, and if the real spins do too, no such factor holds.", "The remaining notes are on the crystal's structure and ground state.", "The magnetic order is undecided, since an order that lay near or below parallel spins in rougher runs has no final run on this structure.", "The gap depends on the magnetic order: on the k-points of the final runs in r²SCAN+rVV10, an order with opposed spins at +16.3 meV per U or Np atom has a gap about 0.4 eV wider than the given order's."]}, "run_times": {"this_property": ["r²SCAN single point (24 atoms, 24 k-points, spin-polarised, light settings): 4.1 min on 16 vCPUs (Intel Xeon).", "r²SCAN single point with exchange couplings (24 atoms, 60 k-points, spin-polarised): 85 min on 32 vCPUs (Intel Xeon).", "UppASD, classical Heisenberg Monte Carlo temperature scan with the model's ground state (6 spins and 270 couplings per cell, supercells of some thousands of spins): 31 s on 16 vCPUs (Intel Xeon).", "Together these used 47 vCPU-hours."]}}